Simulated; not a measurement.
{"formula": "FeCoGe4", "space_group": "Cmmm", "property": "Bader charges", "method": {"name": "r²SCAN, with Bader's analysis of the density", "program": "our DFT code", "known_error": "In our tests on over 100 crystals, our DFT code's and VASP's mean charges of an element differed by 0.01 e in the median, and by about 0.3 e at most, in perchlorates, where our DFT code's match a calculation with all the electrons."}, "notes": ["A Bader charge is not an oxidation state: in a salt it's usually smaller, and in an alloy it also counts how the atoms share the space.", "Our own script averages the atoms' charges, and gives any maximum of the density on a bond between two like atoms of a non-metal or metalloid to those atoms.", "Electrons between the atoms, as in an electride, count as an atom's unless the density has a maximum there.", "The remaining notes are on the crystal's structure and ground state.", "r²SCAN puts the magnetic metals Cr, Fe and Co too low in energy beside many of their compounds, so one that has been made can seem unstable, most of all where that element is among its competing phases.", "r²SCAN can give a metal moments that are too large, or that the real one lacks, and can choose the wrong order."], "values": {"mean_charges_e": {"Fe": -0.2, "Co": -0.35, "Ge": 0.14}, "mean_basin_volumes_Å3": {"Fe": 12.4, "Co": 12.8, "Ge": 18.6}}, "structure": {"cell": {"a": 8.13, "b": 8.111, "c": 3.019}, "sites": [["Fe", "2a", 0, 0, 0], ["Co", "2c", 0.5, 0, 0.5], ["Ge", "4g", 0.2818, 0, 0], ["Ge", "4j", 0, 0.2167, 0.5]], "relaxed_in": "r²SCAN", "starting_structure": "a calculated one from the Alexandria database"}, "ground_state": {"method": "r²SCAN", "program": "our DFT code", "energy_above_hull_meV_per_atom": 191, "magnetic_order": "ferromagnetic"}, "run_times": {"this_property": ["Our DFT code, r²SCAN single point with Bader charges (6 atoms, 864 k-points, spin-polarised): 1.9 min on 4 vCPUs (AMD EPYC)."]}}